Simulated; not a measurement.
{"formula": "ZrSeI", "space_group": "Pmmn", "property": "band gap", "method": {"name": "HSE06, without phonons or spin–orbit coupling, but for the values that name the coupling", "program": "dft", "known_error": "In our tests HSE06 closed several narrow gaps, of up to 0.3 eV, and an optical one of 0.75 eV. A zero can also be false where the real crystal has a lower symmetry."}, "notes": ["The calculation keeps the crystal's symmetry, so it could miss a gap that needs orbitals or charges to order, or atoms to pair."], "structure": {"origin_choice": 2, "cell": {"a": 3.898, "b": 5.288, "c": 8.425}, "sites": [["Zr", "2a", 0.25, 0.25, 0.0949], ["Se", "2b", 0.25, 0.75, 0.1298], ["I", "2b", 0.25, 0.75, 0.6427]], "relaxed_in": "r²SCAN+rVV10", "starting_structure": "a calculated one from the Alexandria database"}, "values": {"band_gap_eV": 0.0, "band_gap_with_spin_orbit_eV": 0.0}, "ground_state": {"method": "r²SCAN+rVV10", "program": "dft", "energy_above_hull_meV_per_atom": 7, "band_gap_eV": 0.0, "band_gap_with_spin_orbit_eV": 0.0, "magnetic_order": "none"}, "notes_on_the_results": {"notes": ["When HSE06 is made self-consistent with spin–orbit coupling, there is still no gap."]}, "run_times": {"this_property": ["HSE06 single point with band energies (6 atoms, 108 k-points, bands at 10 k-points): 33 s on 16 vCPUs (Intel Xeon).", "r²SCAN+SOC single point with band energies (6 atoms, 168 k-points, with a search for the band edges over many further k-points): 13 s on 16 vCPUs (Intel Xeon).", "HSE06+SOC single point with band energies (6 atoms, 108 k-points, bands at 2 k-points): 2.8 min on 16 vCPUs (Intel Xeon).", "r²SCAN single point, 2 runs (6 atoms): 5 s (48 k-points) and 19 s (504 k-points) on 4 vCPUs (Intel Xeon).", "r²SCAN single point with band energies (6 atoms, 240 k-points, bands at 240 k-points): 12 s on 16 vCPUs (Intel Xeon).", "Together these used 61 vCPU-minutes."]}}